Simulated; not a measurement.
{"material": "amorphous Si₆₅Ca₁₉La₁₆ oxynitride with 38% N", "family": "silicate glasses and oxynitrides", "design": {"base": "Si", "second": "Ca", "second_percent": 19, "third": "La", "third_percent": 16, "fourth": null, "fourth_percent": 0, "nitrogen": 38}, "nominal_atomic_percent": {"Ca": 7.74, "La": 6.52, "N": 22.51, "O": 36.73, "Si": 26.49}, "method": "One cell of this glass, which learned potentials quenched from the melt and DFT then relaxed. One cell's values scatter about the glass's. Springs kept the hot anions from pairing. So fast a quench leaves more disorder than a real glass has, and the composition may really crystallise or unmix. VASP then calculated the cells in r²SCAN+rVV10 at one k-point, without spin. A cell counts as relaxed if no force is over 0.15 eV/Å. A learned potential proposes how the ions follow a strain or a field, and directions in which it slides are pinned. That can leave one cell's modulus a fifth too high. The moduli are Voigt's averages, an upper bound. Neighbours are counted within 1.32 times the cation's usual distance to its three nearest anions, and their means are over the cations. The mean bond length averages each kind of bond's median. The formation energy is from the elements' crystals and molecules, whose runs had their own cutoff and k-meshes, with no correction. The electrons' responses are plain r²SCAN's. The spectrum is of independent electrons on a finer mesh, with the empty bands raised by HSE06's shift. Tauc's line is fitted where α is 30,000 to 200,000 per cm, and no gap is given where it ends well below the cells' lowest transitions. The index is at 633 nm, from ε∞ in a finite field, with that spectrum's dispersion.", "check_against_measurements": {"summary": "Against measurements on dense films and bulk glasses of oxides and oxynitrides, this method's mean error, and its root-mean-square error in a change, were: density 1% low and 5% (45 cases); Young's modulus 18% low and 21% (29 cases); index 1% high and 3% (34 cases); dielectric constant κ 3% low and 37% (76 cases); Tauc gap 13% low and 23% (31 cases, and 1 with no value). Over amorphous materials of all sorts, they were 1% high and 2% for 50 bond lengths, and 1% high and 13% for 53 coordination numbers. No formation energy or thermal conductivity was compared.", "properties": {"density": {"bar": "met", "least_change_taken_as_resolved": "12%"}, "Young's modulus": {"bar": "missed, with an error in a change of 21% (23% among films), against a bar of 11% and 64% for predicting no change", "least_change_taken_as_resolved": "26%"}, "refractive index": {"bar": "missed, with an error in a change of 4.1% among films, against a bar of 3.5% and 19% for predicting no change", "least_change_taken_as_resolved": "7%"}, "dielectric constant κ": {"bar": "missed, with an error in a change of 37% (45% among films), against a bar of 15% and 90% for predicting no change", "least_change_taken_as_resolved": "45%"}, "Tauc gap": {"bar": "missed, with an error in a change of 23%, against a bar of 9% and 39% for predicting no change", "least_change_taken_as_resolved": "26%"}, "mean bond length": {"bar": "missed, with an error in a change of 2.7% among films, against a bar of 2% and 22% for predicting no change", "least_change_taken_as_resolved": "4%"}, "mean coordination number": {"bar": "missed, with an error in a change of 13% (15% among films), against a bar of 10% and 69% for predicting no change", "least_change_taken_as_resolved": "17%"}}}, "atoms_in_the_cell": {"Ca": 8, "La": 6, "N": 22, "O": 36, "Si": 26}, "density_g_per_cm3": 3.482, "youngs_modulus_gpa": 122.015, "mean_coordination": 4.875, "mean_bond_length_angstrom": 2.075, "formation_energy_ev_per_atom": -2.456, "static_dielectric_constant": 11.105, "refractive_index": 1.839, "tauc_gap_ev": 4.602, "bulk_modulus_gpa": 91.96, "shear_modulus_gpa": 47.705, "electronic_dielectric_constant": 3.305, "hse06_gap_between_levels_at_gamma_ev": 4.31, "failures": [], "structure_from_the_learned_potential": {"cubic_cell_side_angstrom": 10.995, "positions_angstrom": {"Ca": [[3.687, 5.836, 8.667], [0.571, 7.752, 2.731], [5.878, 4.043, 3.165], [2.47, 4.315, 1.127], [7.279, 6.816, 9.493], [6.709, 3.685, 7.518], [3.741, 6.987, 4.977], [0.71, 7.585, 6.485]], "La": [[0.629, 1.943, 3.274], [9.273, 5.176, 1.875], [10.986, 4.27, 9.482], [7.435, 9.488, 6.236], [6.219, 10.935, 0.784], [4.076, 8.203, 1.219]], "N": [[6.382, 0.133, 8.663], [10.731, 5.529, 7.0], [4.601, 1.482, 10.961], [1.992, 8.31, 10.634], [1.475, 9.833, 8.368], [2.657, 1.943, 1.785], [4.308, 10.052, 7.97], [8.739, 9.933, 1.76], [2.324, 9.902, 6.088], [9.299, 3.248, 0.059], [8.534, 1.172, 7.504], [8.3, 8.487, 10.778], [7.124, 0.002, 4.009], [8.657, 0.492, 10.454], [2.19, 2.603, 9.986], [6.958, 2.509, 9.654], [0.005, 0.403, 6.173], [7.073, 4.821, 0.489], [2.246, 4.125, 7.638], [1.474, 6.535, 4.52], [4.515, 2.198, 8.203], [10.824, 2.864, 7.522]], "O": [[4.581, 4.925, 1.598], [4.304, 10.642, 2.038], [10.787, 9.876, 10.614], [6.745, 2.543, 5.167], [0.588, 4.374, 2.747], [2.217, 6.633, 1.564], [5.408, 0.55, 6.039], [0.982, 3.806, 5.143], [1.947, 5.571, 10.175], [9.969, 5.487, 4.458], [3.192, 8.754, 3.66], [8.213, 1.452, 1.96], [5.926, 5.797, 7.444], [8.336, 4.26, 6.075], [10.715, 1.373, 1.328], [5.198, 9.34, 10.441], [0.781, 9.72, 4.017], [2.995, 7.597, 7.317], [9.77, 9.003, 5.603], [9.793, 0.165, 3.84], [4.865, 4.113, 10.017], [8.111, 3.78, 3.399], [8.133, 6.692, 6.143], [9.497, 2.24, 5.161], [5.105, 6.566, 10.544], [2.679, 0.462, 3.945], [2.25, 1.335, 7.408], [2.224, 10.968, 10.818], [5.79, 5.498, 4.837], [6.633, 8.518, 8.237], [10.873, 6.399, 0.449], [4.943, 1.729, 3.552], [8.337, 4.761, 9.058], [6.381, 8.489, 1.821], [5.885, 7.918, 5.669], [8.774, 7.291, 2.378]], "Si": [[9.296, 1.676, 0.647], [1.395, 0.021, 7.083], [9.218, 9.888, 0.011], [0.648, 5.156, 4.22], [7.88, 3.845, 10.332], [7.962, 8.376, 1.492], [10.523, 10.26, 4.982], [7.815, 1.057, 9.003], [2.701, 2.63, 8.347], [5.435, 5.143, 0.241], [2.86, 1.469, 0.083], [2.404, 9.901, 4.414], [3.682, 0.957, 2.701], [9.357, 5.563, 6.012], [8.237, 3.182, 4.852], [9.923, 1.714, 6.746], [2.925, 9.192, 7.544], [6.423, 6.423, 6.019], [5.206, 2.493, 9.805], [6.065, 1.117, 4.639], [8.427, 0.111, 2.939], [5.005, 0.616, 7.662], [5.657, 9.573, 8.939], [0.781, 4.062, 6.779], [1.357, 9.767, 10.126], [1.429, 6.81, 0.11]]}}, "structure_relaxed_by_dft": {"cubic_cell_side_angstrom": 10.971, "positions_angstrom": {"Ca": [[3.701, 5.821, 8.645], [0.519, 7.751, 2.714], [5.805, 4.038, 3.201], [2.47, 4.311, 1.131], [7.265, 6.797, 9.459], [6.635, 3.697, 7.478], [3.714, 6.949, 4.993], [0.687, 7.567, 6.482]], "La": [[0.635, 1.926, 3.299], [9.231, 5.158, 1.867], [0.009, 4.279, 9.475], [7.434, 9.457, 6.193], [6.226, 10.92, 0.763], [4.081, 8.166, 1.237]], "N": [[6.36, 0.135, 8.642], [10.71, 5.5, 7.001], [4.59, 1.486, 10.944], [1.982, 8.294, 10.626], [1.466, 9.816, 8.36], [2.653, 1.945, 1.793], [4.298, 10.011, 7.963], [8.684, 9.934, 1.738], [2.306, 9.85, 6.079], [9.283, 3.253, 0.044], [8.525, 1.113, 7.459], [8.307, 8.463, 10.745], [7.096, 10.969, 4.006], [8.637, 0.507, 10.427], [2.188, 2.604, 9.956], [6.949, 2.507, 9.608], [0.026, 0.412, 6.131], [7.074, 4.839, 0.454], [2.26, 4.117, 7.6], [1.447, 6.538, 4.514], [4.505, 2.198, 8.185], [10.809, 2.843, 7.498]], "O": [[4.578, 4.954, 1.606], [4.316, 10.615, 2.034], [10.764, 9.877, 10.582], [6.722, 2.528, 5.188], [0.549, 4.368, 2.73], [2.173, 6.606, 1.569], [5.347, 0.537, 6.015], [0.987, 3.794, 5.122], [1.992, 5.558, 10.139], [9.925, 5.465, 4.466], [3.216, 8.715, 3.662], [8.183, 1.473, 1.957], [5.901, 5.815, 7.473], [8.294, 4.255, 6.077], [10.682, 1.376, 1.354], [5.211, 9.294, 10.42], [0.798, 9.708, 3.985], [2.973, 7.561, 7.318], [9.771, 8.972, 5.594], [9.76, 0.151, 3.831], [4.867, 4.109, 9.998], [8.041, 3.796, 3.395], [8.102, 6.692, 6.158], [9.477, 2.252, 5.129], [5.079, 6.566, 10.508], [2.705, 0.454, 3.956], [2.274, 1.323, 7.374], [2.229, 10.943, 10.806], [5.755, 5.465, 4.886], [6.65, 8.502, 8.203], [10.839, 6.308, 0.358], [4.932, 1.742, 3.548], [8.317, 4.754, 8.992], [6.394, 8.386, 1.829], [5.846, 7.909, 5.655], [8.875, 7.316, 2.37]], "Si": [[9.273, 1.687, 0.649], [1.396, 0.019, 7.066], [9.197, 9.879, 0.004], [0.628, 5.149, 4.209], [7.869, 3.849, 10.277], [7.978, 8.346, 1.482], [10.517, 10.232, 4.96], [7.799, 1.052, 8.964], [2.702, 2.628, 8.32], [5.432, 5.149, 0.239], [2.85, 1.476, 0.088], [2.419, 9.865, 4.406], [3.684, 0.957, 2.697], [9.324, 5.552, 6.028], [8.203, 3.188, 4.845], [9.905, 1.703, 6.715], [2.91, 9.158, 7.543], [6.395, 6.426, 6.038], [5.201, 2.487, 9.782], [6.038, 1.112, 4.639], [8.392, 0.125, 2.932], [4.973, 0.608, 7.645], [5.658, 9.542, 8.913], [0.786, 4.045, 6.763], [1.358, 9.748, 10.113], [1.426, 6.785, 0.094]]}}, "run_times": ["melt and quench on the learned potential PET-MAD-S 1.6 (with VASP's single points, to correct its pressure), 6 runs (98 to 103 atoms): 8,513 to 9,516 s each on 4 vCPUs (AMD EPYC).", "r²SCAN+rVV10 relaxation in VASP, 6 runs (98 to 103 atoms): 309 to 1,282 s each on 16 vCPUs (AMD EPYC, Intel Xeon).", "r²SCAN response to a field in VASP, 4 runs (98 to 103 atoms): 1,578 to 2,744 s each on 16 vCPUs (AMD EPYC, Intel Xeon).", "r²SCAN response to a field in VASP (again, by damped steps, as the Born charges had missed their sum rule), 2 runs (98 atoms): 2,546 to 3,207 s each on 16 vCPUs (AMD EPYC).", "r²SCAN+rVV10 force constants in VASP, 4 runs (98 to 103 atoms): 506 to 851 s each on 16 vCPUs (AMD EPYC, Intel Xeon).", "r²SCAN+rVV10 elastic constants in VASP, 6 runs (98 to 103 atoms): 897 to 1,865 s each on 16 vCPUs (AMD EPYC).", "HSE06 levels in VASP, 4 runs (98 to 103 atoms): 163 to 358 s each on 16 vCPUs (AMD EPYC, Intel Xeon).", "r²SCAN optical spectrum in VASP, 4 runs (98 to 103 atoms): 722 to 1,026 s each on 16 vCPUs (AMD EPYC, Intel Xeon)."]}